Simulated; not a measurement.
{"formula": "SrMn2O6", "space_group": "P-31m", "property": "magnetic ordering temperature, exchange couplings and magnons", "method": {"name": "r²SCAN linear response, with a classical Monte Carlo", "program": "The DFT code and UppASD 6.0.2"}, "notes": ["The spins are turned slightly, with all the electrons free to relax, and the energy is mapped on E = −Σ J e·e over pairs of unit vectors, so a positive J favours parallel spins.", "The response leaves out the U with which the crystal was relaxed.", "The Curie–Weiss temperature is much rougher than an ordering temperature, and can have the wrong sign where couplings compete.", "A coupling's neighbours are the number of such pairs that an atom of its first site has, on average.", "The remaining notes are on the crystal's structure and ground state.", "r²SCAN+U can choose the wrong magnetic order, or give one to a crystal that really has none."], "caution": "Some of these results are doubtful; see the notes after them.", "values": {"curie_temperature_K": 349, "mean_field_temperature_K": 639, "curie_weiss_temperature_K": 639, "model_keeps_the_order": true, "magnon_bandwidth_meV": 331, "spin_wave_stiffness_meV_Å2": 239, "exchange_stiffness_pJ_per_m": 3.4, "mean_spins_with_what_they_induce_μB": {"Mn": 2.0}, "chief_couplings": [{"pair": "Mn–Mn", "distance_Å": 2.83, "neighbours": 3, "J_meV": 52.4}, {"pair": "Mn–Mn", "distance_Å": 7.31, "neighbours": 6, "J_meV": 0.5}, {"pair": "Mn–Mn", "distance_Å": 7.31, "neighbours": 6, "J_meV": -0.1}, {"pair": "Mn–Mn", "distance_Å": 7.5, "neighbours": 6, "J_meV": 0.9}]}, "structure": {"cell": {"a": 4.909, "c": 5.413}, "sites": [["Sr", "1a", 0, 0, 0], ["Mn", "2d", "1/3", "2/3", 0.5], ["O", "6k", 0.3866, 0, 0.3046]], "relaxed_in": "r²SCAN+U (U = 1.7 eV on Mn)", "starting_structure": "a calculated one from the Open Quantum Materials Database"}, "ground_state": {"method": "r²SCAN+U", "program": "dft", "energy_above_hull_meV_per_atom": 164, "magnetic_order": "ferromagnetic"}, "notes_on_the_results": {"notes": ["An oxide or a halide without a gap is often a false metal, whose couplings can be far from the real crystal's.", "In this calculation it is a metal.", "All of one atom's couplings add up to: Mn +165 meV. The model fades them out between 12 and 24 Å, and each sum is of the faded ones, though the chief couplings are given whole.", "In the model this order is stable against every small turn, so no spiral, canting or other order lies lower.", "The magnons are from linear spin-wave theory without anisotropy. Their stiffness is the geometric mean of three principal values that run from 94 to 380 meV Å². The higher magnons would be broadened by the electrons' spin flips.", "The response is on a k-mesh of 900 points, with a smearing of 0.1 eV.", "A metal's distant couplings converge slowly. In our test on 142 metals of up to 16 atoms, by the force theorem, a k-mesh 1.5 times as fine, with the couplings faded out by 36 Å, changed the mean-field temperature by a median 1%. It changed those stiffnesses and magnon speeds that we would give as values by a median 3%, and one in ten by over 14%, and it reversed the order's stability against small turns in 9 of the metals.", "The remaining notes are on the crystal's structure and ground state.", "The gap depends on the magnetic order: on the k-points of the final runs in r²SCAN+U, an order with opposed spins at +5.9 meV per Mn has a gap of about 0.6 eV, where the given order has none.", "The Mn ions lie on a symmetry axis and, by a rough count from the net moment, may have their d level partly filled, and no run started from a Jahn–Teller distortion that alternates from ion to ion. So r²SCAN+U could have missed a gap that needs such a distortion, or an order of the orbitals or charges.", "The crystal comes out as a metal with its U, which suits insulators: a U favours moments, and an order of charges or orbitals that would open a gap can be missed."]}, "run_times": {"this_property": ["r²SCAN single point (9 atoms, 150 k-points, spin-polarised, light settings): 10 s on 4 vCPUs (AMD EPYC).", "r²SCAN single point with exchange couplings (9 atoms, 900 k-points, spin-polarised): 10 min on 4 vCPUs (Intel Xeon).", "UppASD, classical Heisenberg Monte Carlo temperature scan with the model's ground state and spin waves (2 spins and 1,046 couplings per cell, supercells of some thousands of spins): 5.9 min on 2 vCPUs (AMD EPYC).", "Together these used 54 vCPU-minutes."]}}